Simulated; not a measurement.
{"formula": "La2IrCu3Sn4", "space_group": "P-4m2", "property": "optical response and colour of a metal", "method": {"name": "r²SCAN", "program": "dft", "known_error": "In our tests on 21 metals, its reflectance near 633 nm missed the measured one by 4 percentage points in the median, but by 19 to 28 in copper, TiN and AuAl₂, and in an earlier test by 38 in VN."}, "notes": ["The spectrum is that of independent particles, without local fields or spin–orbit coupling. The free electrons' damping isn't calculated, but taken as 0.1 eV. The transitions between bands are smeared by 0.1 eV, and their lifetimes, which would smooth peaks and dips, are left out.", "A reflectance is a flat surface's at normal incidence, and the colour is that of its mirror reflection in daylight. They and ε are means over polarisations. The film is free-standing and has that mean ε, and the sunlight is AM1.5G. The sphere is far smaller than the wavelength, and a value for a range is a mean over photon energy.", "r²SCAN puts the filled d bands of Cu too high, so any transitions from them begin too low, in a true metal by some tenths of an eV. r²SCAN misplaces the f levels of La, so the transitions from or to them are unreliable.", "The lowest plasmon is taken as the first energy at which ε₁ rises through zero with an ε₂ under 2, or under 5 if that zero is sharp. The strongest peak of energy loss can lie far higher. Over 8 eV ε₁ often grazes zero, so the plasmon can be many eV wide, and another zero could have counted. Its energy hasn't been tested against measurement."], "values": {"unscreened_plasma_energy_of_free_electrons_eV": 4.07, "least_unscreened_plasma_energy_over_polarisations_eV": 3.3, "polarisation_of_plasmon_and_onset": "across c", "lowest_plasmon_eV": 13.33, "interband_onset_eV": null, "reflectance_percent": {"450 nm": 45, "550 nm": 54, "633 nm": 55, "650 nm": 55}, "permittivity_at_633_nm": {"ε1": -3.7, "ε2": 17}, "interband_ε2": {"0.5 eV": 76, "0.75 eV": 39, "1 eV": 27, "1.25 eV": 24, "1.5 eV": 24, "2 eV": 16, "3 eV": 11, "5 eV": 8.6}, "plasmonic_quality_−ε1/ε2_at_633_nm": 0.22, "colour_CIELAB": {"L*": 78, "a*": -1, "b*": 8, "C*": 8}, "sunlight_absorbed_by_an_opaque_piece_percent": 41, "daylight_through_a_10_nm_film_percent": 30, "width_of_hyperbolic_range_eV": 0.0, "absorption_of_a_small_sphere_in_water_um2_per_um3": {"400 to 700 nm": 19, "700 to 1350 nm": 6.2}, "mean_interband_ε2_from_800_to_2500_nm": 34}, "structure": {"cell": {"a": 4.525, "c": 10.586}, "sites": [["La", "2g", 0, 0.5, 0.2381], ["Ir", "1a", 0, 0, 0], ["Cu", "1b", 0.5, 0.5, 0], ["Cu", "2g", 0, 0.5, 0.6316], ["Sn", "1c", 0.5, 0.5, 0.5], ["Sn", "1d", 0, 0, 0.5], ["Sn", "2g", 0, 0.5, 0.8724]], "relaxed_in": "r²SCAN", "starting_structure": "a calculated one from the Alexandria database"}, "ground_state": {"method": "r²SCAN", "program": "dft", "energy_above_hull_meV_per_atom": 54, "magnetic_order": "none"}, "notes_on_the_results": {"notes": ["The free electrons' plasma energy is 4.07 eV (4.4 across c and 3.3 along c). The plasmon is given for light polarised across c, where the crystal conducts best. With the transitions between bands, the lowest plasmon lies at 13.33 eV, where that polarisation's ε₁ rises through zero and ε₂, with the free electrons' part, is 0.74.", "For light polarised across c, the ε₂ of the transitions between bands is already over 1 at 0.3 eV, the lowest energy that is looked at, so no onset is given. A clear window, in which it stays under 1 just above the plasmon, is looked for only where the plasmon lies under 5 eV.", "At 633 nm, by axis, ε is −6.2 + 19i across c and 1.2 + 12i along c. Depending on the polarisation, it reflects 60% across c and 44% along c, a contrast of 16 points.", "The absorption of a small sphere of it in water has no strong, clear peak between 0.5 and 5 eV, but rises to 61 μm² per μm³ by 5 eV. The sphere's plasmon needs ε₁ near −3.5 and a small ε₂.", "From 1.74 eV to 3.96 eV, ε₁ is negative for one polarisation and positive for another, and that is the widest of several such stretches. But to count as hyperbolic it has to be larger in size than ε₂ in both, and no such range is 0.05 eV wide. Within that stretch it comes nearest at 2.36 eV, where ε is −5.7 + 12i across c and 3.4 + 12i along c."]}, "run_times": {"this_property": ["r²SCAN single point with independent-particle optics (10 atoms, 294 k-points, 147-point k-mesh for the optics, 169 bands, k·p interpolation between the k-points): 2.0 min on 4 vCPUs (AMD EPYC)."]}}